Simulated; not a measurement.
{"series": "on several surfaces: first Al(iBu)₃ binds at X–H and loses iBu as isobutane; and in this step NH₃ replaces the grafted group's iBu with NH₂, releasing isobutane", "what_changes": "the surface", "about": "These values are gathered from the members' own records, and the series may have further members that aren't given here. A pair of members is compared in the methods that have both. The methods disagree on it if two put it in opposite orders, each by more than any stated margin, and it's otherwise too close to tell if one is within that margin. Signs are counted likewise. A percentage is null where the mean size is within the margin. Agreement between methods doesn't show that they're right.", "quantities": [{"quantity": "the barrier from the lowest earlier minimum on the surface to the saddle, in eV", "methods_and_checks": [{"for": ["AlN(10-10), with one NH₂ on each top Al and one H on each top N"], "about": "Plane-wave PAW DFT on slabs in VASP 6.6.1, with no zero-point terms. A learned potential proposed the structures, r²SCAN+rVV10 converged them, and any other method is a single point on those. This sort of step missed our check against measurements. Against 4 measured apparent activation energies, of silanes with silica's OH and of water with Al–CH₃, with zero-point terms added, r²SCAN+rVV10 was off by 0.27 eV on average (31% of their mean size), and too low in 2. On the same structures the error was 0.26 eV (30%) in HSE06-D3(BJ), 0.28 eV (33%) in rev-vdW-DF2, 0.48 eV (56%) in RPBE. Of 5 differences over 0.3 eV between those cases, r²SCAN+rVV10 had the right sign in 3, and was off by 0.45 eV (55%) on average. One reference was measured in supercritical CO₂, and one is our slope through two measured rates. No barrier of a metal precursor, or on a nitride, was checked. As a rough test of energies, one molecule's ligand exchanges in r²SCAN+rVV10 released this share of a whole cycle's measured heat, which includes the film's condensation: 72% for Al₂O₃. These checks, and any counts of repeated searches, are from calculations in our DFT code, another code. On our DFT code's structures for 81 cases, VASP's barriers and energies differed from that code's by a mean 0.016 eV in r²SCAN+rVV10 (1.4% of their mean size), by 0.009 eV or less in HSE06-D3(BJ) and RPBE (under 1%), and by 0.031 eV in rev-vdW-DF2 (3%). In the 38 quickest of 64 cases that were repeated whole, r²SCAN+rVV10's values differed by a median 0.013 eV (1%). But three of those searches ended with another path or site, and had values up to fourfold, or 1.5 eV, apart. RPBE has no dispersion term, so can put a state that dispersion binds, as it does a large adsorbed molecule, far too high. The methods' agreement is therefore also counted without it."}, {"for": ["α-cristobalite SiO₂(101) with 4.9 single silanols per nm²"], "about": "Plane-wave PAW DFT on slabs in VASP 6.6.1, with no zero-point terms. A learned potential proposed the structures, r²SCAN+rVV10 converged them, and any other method is a single point on those. This sort of step missed our check against measurements. Against 4 measured apparent activation energies, of silanes with silica's OH and of water with Al–CH₃, with zero-point terms added, r²SCAN+rVV10 was off by 0.27 eV on average (31% of their mean size), and too low in 2. On the same structures the error was 0.26 eV (30%) in HSE06-D3(BJ), 0.28 eV (33%) in rev-vdW-DF2, 0.48 eV (56%) in RPBE. Of 5 differences over 0.3 eV between those cases, r²SCAN+rVV10 had the right sign in 3, and was off by 0.45 eV (55%) on average. One reference was measured in supercritical CO₂, and one is our slope through two measured rates. No barrier of a metal precursor, or on a nitride, was checked. As a rough test of energies, one molecule's ligand exchanges in r²SCAN+rVV10 released this share of a whole cycle's measured heat, which includes the film's condensation: 72% for Al₂O₃. These checks, and any counts of repeated searches, are from calculations in our DFT code, another code. On our DFT code's structures for 81 cases, VASP's barriers and energies differed from that code's by a mean 0.016 eV in r²SCAN+rVV10 (1.4% of their mean size), by 0.009 eV or less in HSE06-D3(BJ) and RPBE (under 1%), and by 0.031 eV in rev-vdW-DF2 (3%). In the 38 quickest of 64 cases that were repeated whole, r²SCAN+rVV10's values differed by a median 0.013 eV (1%). But three of those searches ended with another path or site, and had values up to fourfold, or 1.5 eV, apart. RPBE has no dispersion term, so can put a state that dispersion binds, as it does a large adsorbed molecule, far too high. The methods' agreement is therefore also counted without it. A value “on a cluster” is a hybrid's on the slab, corrected to the named method on a cluster that is cut from it, and so isn't independent of that hybrid's."}], "members": [{"member": "AlN(10-10), with one NH₂ on each top Al and one H on each top N", "r²SCAN+rVV10": 1.46, "HSE06-D3(BJ)": 1.57, "rev-vdW-DF2": 1.47, "RPBE": 1.48}, {"member": "α-cristobalite SiO₂(101) with 4.9 single silanols per nm²", "note": "Its own record lists a doubt.", "r²SCAN+rVV10": 0.88, "HSE06-D3(BJ)": 0.98, "rev-vdW-DF2": 0.85, "RPBE": 0.91, "ωB97M-V on a cluster": 1.08}], "agreement": {"margin": 0.03, "all methods but RPBE and ωB97M-V on a cluster": {"on_each_member's_sign": {"agree": 2, "disagree": 0}, "on_each_pair's_order": {"agree": 1, "disagree": 0}}, "all methods": {"on_each_member's_sign": {"agree": 2, "disagree": 0}, "on_each_pair's_order": {"agree": 1, "disagree": 0}}, "HSE06-D3(BJ) against r²SCAN+rVV10": {"on_each_member's_sign": {"agree": 2, "disagree": 0}, "on_each_pair's_order": {"agree": 1, "disagree": 0}, "mean_difference": 0.105, "mean_absolute_difference_as_percent_of_the_mean_size": 9.0, "mean_absolute_difference_in_changes_between_members_as_percent_of_their_mean_size": 1.7}, "rev-vdW-DF2 against r²SCAN+rVV10": {"on_each_member's_sign": {"agree": 2, "disagree": 0}, "on_each_pair's_order": {"agree": 1, "disagree": 0}, "mean_difference": -0.01, "mean_absolute_difference_as_percent_of_the_mean_size": 1.7, "mean_absolute_difference_in_changes_between_members_as_percent_of_their_mean_size": 6.9}, "RPBE against r²SCAN+rVV10": {"on_each_member's_sign": {"agree": 2, "disagree": 0}, "on_each_pair's_order": {"agree": 1, "disagree": 0}, "mean_difference": 0.025, "mean_absolute_difference_as_percent_of_the_mean_size": 2.1, "mean_absolute_difference_in_changes_between_members_as_percent_of_their_mean_size": 1.7}}}, {"quantity": "the largest rise on the whole way from the reactants to the products, any desorption included, in eV", "methods_and_checks": [{"for": ["AlN(10-10), with one NH₂ on each top Al and one H on each top N"], "about": "Plane-wave PAW DFT on slabs in VASP 6.6.1, with no zero-point terms. A learned potential proposed the structures, r²SCAN+rVV10 converged them, and any other method is a single point on those. This sort of step missed our check against measurements. Against 4 measured apparent activation energies, of silanes with silica's OH and of water with Al–CH₃, with zero-point terms added, r²SCAN+rVV10 was off by 0.27 eV on average (31% of their mean size), and too low in 2. On the same structures the error was 0.26 eV (30%) in HSE06-D3(BJ), 0.28 eV (33%) in rev-vdW-DF2, 0.48 eV (56%) in RPBE. Of 5 differences over 0.3 eV between those cases, r²SCAN+rVV10 had the right sign in 3, and was off by 0.45 eV (55%) on average. One reference was measured in supercritical CO₂, and one is our slope through two measured rates. No barrier of a metal precursor, or on a nitride, was checked. As a rough test of energies, one molecule's ligand exchanges in r²SCAN+rVV10 released this share of a whole cycle's measured heat, which includes the film's condensation: 72% for Al₂O₃. These checks, and any counts of repeated searches, are from calculations in our DFT code, another code. On our DFT code's structures for 81 cases, VASP's barriers and energies differed from that code's by a mean 0.016 eV in r²SCAN+rVV10 (1.4% of their mean size), by 0.009 eV or less in HSE06-D3(BJ) and RPBE (under 1%), and by 0.031 eV in rev-vdW-DF2 (3%). In the 38 quickest of 64 cases that were repeated whole, r²SCAN+rVV10's values differed by a median 0.013 eV (1%). But three of those searches ended with another path or site, and had values up to fourfold, or 1.5 eV, apart. RPBE has no dispersion term, so can put a state that dispersion binds, as it does a large adsorbed molecule, far too high. The methods' agreement is therefore also counted without it."}, {"for": ["α-cristobalite SiO₂(101) with 4.9 single silanols per nm²"], "about": "Plane-wave PAW DFT on slabs in VASP 6.6.1, with no zero-point terms. A learned potential proposed the structures, r²SCAN+rVV10 converged them, and any other method is a single point on those. This sort of step missed our check against measurements. Against 4 measured apparent activation energies, of silanes with silica's OH and of water with Al–CH₃, with zero-point terms added, r²SCAN+rVV10 was off by 0.27 eV on average (31% of their mean size), and too low in 2. On the same structures the error was 0.26 eV (30%) in HSE06-D3(BJ), 0.28 eV (33%) in rev-vdW-DF2, 0.48 eV (56%) in RPBE. Of 5 differences over 0.3 eV between those cases, r²SCAN+rVV10 had the right sign in 3, and was off by 0.45 eV (55%) on average. One reference was measured in supercritical CO₂, and one is our slope through two measured rates. No barrier of a metal precursor, or on a nitride, was checked. As a rough test of energies, one molecule's ligand exchanges in r²SCAN+rVV10 released this share of a whole cycle's measured heat, which includes the film's condensation: 72% for Al₂O₃. These checks, and any counts of repeated searches, are from calculations in our DFT code, another code. On our DFT code's structures for 81 cases, VASP's barriers and energies differed from that code's by a mean 0.016 eV in r²SCAN+rVV10 (1.4% of their mean size), by 0.009 eV or less in HSE06-D3(BJ) and RPBE (under 1%), and by 0.031 eV in rev-vdW-DF2 (3%). In the 38 quickest of 64 cases that were repeated whole, r²SCAN+rVV10's values differed by a median 0.013 eV (1%). But three of those searches ended with another path or site, and had values up to fourfold, or 1.5 eV, apart. RPBE has no dispersion term, so can put a state that dispersion binds, as it does a large adsorbed molecule, far too high. The methods' agreement is therefore also counted without it. A value “on a cluster” is a hybrid's on the slab, corrected to the named method on a cluster that is cut from it, and so isn't independent of that hybrid's."}], "members": [{"member": "AlN(10-10), with one NH₂ on each top Al and one H on each top N", "r²SCAN+rVV10": 1.46, "HSE06-D3(BJ)": 1.57, "rev-vdW-DF2": 1.47, "RPBE": 1.48}, {"member": "α-cristobalite SiO₂(101) with 4.9 single silanols per nm²", "note": "Its own record lists a doubt.", "r²SCAN+rVV10": 0.88, "HSE06-D3(BJ)": 0.98, "rev-vdW-DF2": 0.85, "RPBE": 0.91, "ωB97M-V on a cluster": 1.08}], "agreement": {"margin": 0.03, "all methods but RPBE and ωB97M-V on a cluster": {"on_each_member's_sign": {"agree": 2, "disagree": 0}, "on_each_pair's_order": {"agree": 1, "disagree": 0}}, "all methods": {"on_each_member's_sign": {"agree": 2, "disagree": 0}, "on_each_pair's_order": {"agree": 1, "disagree": 0}}, "HSE06-D3(BJ) against r²SCAN+rVV10": {"on_each_member's_sign": {"agree": 2, "disagree": 0}, "on_each_pair's_order": {"agree": 1, "disagree": 0}, "mean_difference": 0.105, "mean_absolute_difference_as_percent_of_the_mean_size": 9.0, "mean_absolute_difference_in_changes_between_members_as_percent_of_their_mean_size": 1.7}, "rev-vdW-DF2 against r²SCAN+rVV10": {"on_each_member's_sign": {"agree": 2, "disagree": 0}, "on_each_pair's_order": {"agree": 1, "disagree": 0}, "mean_difference": -0.01, "mean_absolute_difference_as_percent_of_the_mean_size": 1.7, "mean_absolute_difference_in_changes_between_members_as_percent_of_their_mean_size": 6.9}, "RPBE against r²SCAN+rVV10": {"on_each_member's_sign": {"agree": 2, "disagree": 0}, "on_each_pair's_order": {"agree": 1, "disagree": 0}, "mean_difference": 0.025, "mean_absolute_difference_as_percent_of_the_mean_size": 2.1, "mean_absolute_difference_in_changes_between_members_as_percent_of_their_mean_size": 1.7}}}, {"quantity": "the saddle's energy from the gas, in eV", "methods_and_checks": [{"for": ["AlN(10-10), with one NH₂ on each top Al and one H on each top N"], "about": "Plane-wave PAW DFT on slabs in VASP 6.6.1, with no zero-point terms. A learned potential proposed the structures, r²SCAN+rVV10 converged them, and any other method is a single point on those. This sort of step missed our check against measurements. Against 4 measured apparent activation energies, of silanes with silica's OH and of water with Al–CH₃, with zero-point terms added, r²SCAN+rVV10 was off by 0.27 eV on average (31% of their mean size), and too low in 2. On the same structures the error was 0.26 eV (30%) in HSE06-D3(BJ), 0.28 eV (33%) in rev-vdW-DF2, 0.48 eV (56%) in RPBE. Of 5 differences over 0.3 eV between those cases, r²SCAN+rVV10 had the right sign in 3, and was off by 0.45 eV (55%) on average. One reference was measured in supercritical CO₂, and one is our slope through two measured rates. No barrier of a metal precursor, or on a nitride, was checked. As a rough test of energies, one molecule's ligand exchanges in r²SCAN+rVV10 released this share of a whole cycle's measured heat, which includes the film's condensation: 72% for Al₂O₃. These checks, and any counts of repeated searches, are from calculations in our DFT code, another code. On our DFT code's structures for 81 cases, VASP's barriers and energies differed from that code's by a mean 0.016 eV in r²SCAN+rVV10 (1.4% of their mean size), by 0.009 eV or less in HSE06-D3(BJ) and RPBE (under 1%), and by 0.031 eV in rev-vdW-DF2 (3%). In the 38 quickest of 64 cases that were repeated whole, r²SCAN+rVV10's values differed by a median 0.013 eV (1%). But three of those searches ended with another path or site, and had values up to fourfold, or 1.5 eV, apart. RPBE has no dispersion term, so can put a state that dispersion binds, as it does a large adsorbed molecule, far too high. The methods' agreement is therefore also counted without it."}, {"for": ["α-cristobalite SiO₂(101) with 4.9 single silanols per nm²"], "about": "Plane-wave PAW DFT on slabs in VASP 6.6.1, with no zero-point terms. A learned potential proposed the structures, r²SCAN+rVV10 converged them, and any other method is a single point on those. This sort of step missed our check against measurements. Against 4 measured apparent activation energies, of silanes with silica's OH and of water with Al–CH₃, with zero-point terms added, r²SCAN+rVV10 was off by 0.27 eV on average (31% of their mean size), and too low in 2. On the same structures the error was 0.26 eV (30%) in HSE06-D3(BJ), 0.28 eV (33%) in rev-vdW-DF2, 0.48 eV (56%) in RPBE. Of 5 differences over 0.3 eV between those cases, r²SCAN+rVV10 had the right sign in 3, and was off by 0.45 eV (55%) on average. One reference was measured in supercritical CO₂, and one is our slope through two measured rates. No barrier of a metal precursor, or on a nitride, was checked. As a rough test of energies, one molecule's ligand exchanges in r²SCAN+rVV10 released this share of a whole cycle's measured heat, which includes the film's condensation: 72% for Al₂O₃. These checks, and any counts of repeated searches, are from calculations in our DFT code, another code. On our DFT code's structures for 81 cases, VASP's barriers and energies differed from that code's by a mean 0.016 eV in r²SCAN+rVV10 (1.4% of their mean size), by 0.009 eV or less in HSE06-D3(BJ) and RPBE (under 1%), and by 0.031 eV in rev-vdW-DF2 (3%). In the 38 quickest of 64 cases that were repeated whole, r²SCAN+rVV10's values differed by a median 0.013 eV (1%). But three of those searches ended with another path or site, and had values up to fourfold, or 1.5 eV, apart. RPBE has no dispersion term, so can put a state that dispersion binds, as it does a large adsorbed molecule, far too high. The methods' agreement is therefore also counted without it. A value “on a cluster” is a hybrid's on the slab, corrected to the named method on a cluster that is cut from it, and so isn't independent of that hybrid's."}], "members": [{"member": "AlN(10-10), with one NH₂ on each top Al and one H on each top N", "r²SCAN+rVV10": 0.83, "HSE06-D3(BJ)": 0.97, "rev-vdW-DF2": 0.9, "RPBE": 1.44}, {"member": "α-cristobalite SiO₂(101) with 4.9 single silanols per nm²", "note": "Its own record lists a doubt.", "r²SCAN+rVV10": -0.29, "HSE06-D3(BJ)": -0.21, "rev-vdW-DF2": -0.23, "RPBE": 0.2, "ωB97M-V on a cluster": -0.06}], "agreement": {"margin": 0.03, "all methods but RPBE and ωB97M-V on a cluster": {"on_each_member's_sign": {"agree": 2, "disagree": 0}, "on_each_pair's_order": {"agree": 1, "disagree": 0}}, "all methods": {"on_each_member's_sign": {"agree": 1, "disagree": 1}, "on_each_pair's_order": {"agree": 1, "disagree": 0}}, "HSE06-D3(BJ) against r²SCAN+rVV10": {"on_each_member's_sign": {"agree": 2, "disagree": 0}, "on_each_pair's_order": {"agree": 1, "disagree": 0}, "mean_difference": 0.11, "mean_absolute_difference_as_percent_of_the_mean_size": 19.6, "mean_absolute_difference_in_changes_between_members_as_percent_of_their_mean_size": 5.4}, "rev-vdW-DF2 against r²SCAN+rVV10": {"on_each_member's_sign": {"agree": 2, "disagree": 0}, "on_each_pair's_order": {"agree": 1, "disagree": 0}, "mean_difference": 0.065, "mean_absolute_difference_as_percent_of_the_mean_size": 11.6, "mean_absolute_difference_in_changes_between_members_as_percent_of_their_mean_size": 0.9}, "RPBE against r²SCAN+rVV10": {"on_each_member's_sign": {"agree": 1, "disagree": 1}, "on_each_pair's_order": {"agree": 1, "disagree": 0}, "mean_difference": 0.55, "mean_absolute_difference_as_percent_of_the_mean_size": 98.2, "mean_absolute_difference_in_changes_between_members_as_percent_of_their_mean_size": 10.7}}}, {"quantity": "the adsorption energy, in eV", "methods_and_checks": [{"for": ["AlN(10-10), with one NH₂ on each top Al and one H on each top N"], "about": "Plane-wave PAW DFT on slabs in VASP 6.6.1, with no zero-point terms. A learned potential proposed the structures, r²SCAN+rVV10 converged them, and any other method is a single point on those. This sort of step missed our check against measurements. Against 4 measured apparent activation energies, of silanes with silica's OH and of water with Al–CH₃, with zero-point terms added, r²SCAN+rVV10 was off by 0.27 eV on average (31% of their mean size), and too low in 2. On the same structures the error was 0.26 eV (30%) in HSE06-D3(BJ), 0.28 eV (33%) in rev-vdW-DF2, 0.48 eV (56%) in RPBE. Of 5 differences over 0.3 eV between those cases, r²SCAN+rVV10 had the right sign in 3, and was off by 0.45 eV (55%) on average. One reference was measured in supercritical CO₂, and one is our slope through two measured rates. No barrier of a metal precursor, or on a nitride, was checked. As a rough test of energies, one molecule's ligand exchanges in r²SCAN+rVV10 released this share of a whole cycle's measured heat, which includes the film's condensation: 72% for Al₂O₃. These checks, and any counts of repeated searches, are from calculations in our DFT code, another code. On our DFT code's structures for 81 cases, VASP's barriers and energies differed from that code's by a mean 0.016 eV in r²SCAN+rVV10 (1.4% of their mean size), by 0.009 eV or less in HSE06-D3(BJ) and RPBE (under 1%), and by 0.031 eV in rev-vdW-DF2 (3%). In the 38 quickest of 64 cases that were repeated whole, r²SCAN+rVV10's values differed by a median 0.013 eV (1%). But three of those searches ended with another path or site, and had values up to fourfold, or 1.5 eV, apart. RPBE has no dispersion term, so can put a state that dispersion binds, as it does a large adsorbed molecule, far too high. The methods' agreement is therefore also counted without it."}, {"for": ["α-cristobalite SiO₂(101) with 4.9 single silanols per nm²"], "about": "Plane-wave PAW DFT on slabs in VASP 6.6.1, with no zero-point terms. A learned potential proposed the structures, r²SCAN+rVV10 converged them, and any other method is a single point on those. This sort of step missed our check against measurements. Against 4 measured apparent activation energies, of silanes with silica's OH and of water with Al–CH₃, with zero-point terms added, r²SCAN+rVV10 was off by 0.27 eV on average (31% of their mean size), and too low in 2. On the same structures the error was 0.26 eV (30%) in HSE06-D3(BJ), 0.28 eV (33%) in rev-vdW-DF2, 0.48 eV (56%) in RPBE. Of 5 differences over 0.3 eV between those cases, r²SCAN+rVV10 had the right sign in 3, and was off by 0.45 eV (55%) on average. One reference was measured in supercritical CO₂, and one is our slope through two measured rates. No barrier of a metal precursor, or on a nitride, was checked. As a rough test of energies, one molecule's ligand exchanges in r²SCAN+rVV10 released this share of a whole cycle's measured heat, which includes the film's condensation: 72% for Al₂O₃. These checks, and any counts of repeated searches, are from calculations in our DFT code, another code. On our DFT code's structures for 81 cases, VASP's barriers and energies differed from that code's by a mean 0.016 eV in r²SCAN+rVV10 (1.4% of their mean size), by 0.009 eV or less in HSE06-D3(BJ) and RPBE (under 1%), and by 0.031 eV in rev-vdW-DF2 (3%). In the 38 quickest of 64 cases that were repeated whole, r²SCAN+rVV10's values differed by a median 0.013 eV (1%). But three of those searches ended with another path or site, and had values up to fourfold, or 1.5 eV, apart. RPBE has no dispersion term, so can put a state that dispersion binds, as it does a large adsorbed molecule, far too high. The methods' agreement is therefore also counted without it. A value “on a cluster” is a hybrid's on the slab, corrected to the named method on a cluster that is cut from it, and so isn't independent of that hybrid's."}], "members": [{"member": "AlN(10-10), with one NH₂ on each top Al and one H on each top N", "r²SCAN+rVV10": -0.63, "HSE06-D3(BJ)": -0.6, "rev-vdW-DF2": -0.56, "RPBE": -0.04}, {"member": "α-cristobalite SiO₂(101) with 4.9 single silanols per nm²", "note": "Its own record lists a doubt. In its adsorbed state a bond of the surface's own has already changed.", "r²SCAN+rVV10": -1.17, "HSE06-D3(BJ)": -1.19, "rev-vdW-DF2": -1.08, "RPBE": -0.72, "ωB97M-V on a cluster": -1.14}], "agreement": {"margin": 0.03, "all methods but RPBE and ωB97M-V on a cluster": {"on_each_member's_sign": {"agree": 2, "disagree": 0}, "on_each_pair's_order": {"agree": 1, "disagree": 0}}, "all methods": {"on_each_member's_sign": {"agree": 2, "disagree": 0}, "on_each_pair's_order": {"agree": 1, "disagree": 0}}, "HSE06-D3(BJ) against r²SCAN+rVV10": {"on_each_member's_sign": {"agree": 2, "disagree": 0}, "on_each_pair's_order": {"agree": 1, "disagree": 0}, "mean_difference": 0.005, "mean_absolute_difference_as_percent_of_the_mean_size": 2.8, "mean_absolute_difference_in_changes_between_members_as_percent_of_their_mean_size": 9.3}, "rev-vdW-DF2 against r²SCAN+rVV10": {"on_each_member's_sign": {"agree": 2, "disagree": 0}, "on_each_pair's_order": {"agree": 1, "disagree": 0}, "mean_difference": 0.08, "mean_absolute_difference_as_percent_of_the_mean_size": 8.9, "mean_absolute_difference_in_changes_between_members_as_percent_of_their_mean_size": 3.7}, "RPBE against r²SCAN+rVV10": {"on_each_member's_sign": {"agree": 2, "disagree": 0}, "on_each_pair's_order": {"agree": 1, "disagree": 0}, "mean_difference": 0.52, "mean_absolute_difference_as_percent_of_the_mean_size": 57.8, "mean_absolute_difference_in_changes_between_members_as_percent_of_their_mean_size": 25.9}}}, {"quantity": "the reaction energy, in eV", "methods_and_checks": [{"for": ["AlN(10-10), with one NH₂ on each top Al and one H on each top N"], "about": "Plane-wave PAW DFT on slabs in VASP 6.6.1, with no zero-point terms. A learned potential proposed the structures, r²SCAN+rVV10 converged them, and any other method is a single point on those. This sort of step missed our check against measurements. Against 4 measured apparent activation energies, of silanes with silica's OH and of water with Al–CH₃, with zero-point terms added, r²SCAN+rVV10 was off by 0.27 eV on average (31% of their mean size), and too low in 2. On the same structures the error was 0.26 eV (30%) in HSE06-D3(BJ), 0.28 eV (33%) in rev-vdW-DF2, 0.48 eV (56%) in RPBE. Of 5 differences over 0.3 eV between those cases, r²SCAN+rVV10 had the right sign in 3, and was off by 0.45 eV (55%) on average. One reference was measured in supercritical CO₂, and one is our slope through two measured rates. No barrier of a metal precursor, or on a nitride, was checked. As a rough test of energies, one molecule's ligand exchanges in r²SCAN+rVV10 released this share of a whole cycle's measured heat, which includes the film's condensation: 72% for Al₂O₃. These checks, and any counts of repeated searches, are from calculations in our DFT code, another code. On our DFT code's structures for 81 cases, VASP's barriers and energies differed from that code's by a mean 0.016 eV in r²SCAN+rVV10 (1.4% of their mean size), by 0.009 eV or less in HSE06-D3(BJ) and RPBE (under 1%), and by 0.031 eV in rev-vdW-DF2 (3%). In the 38 quickest of 64 cases that were repeated whole, r²SCAN+rVV10's values differed by a median 0.013 eV (1%). But three of those searches ended with another path or site, and had values up to fourfold, or 1.5 eV, apart. RPBE has no dispersion term, so can put a state that dispersion binds, as it does a large adsorbed molecule, far too high. The methods' agreement is therefore also counted without it."}, {"for": ["α-cristobalite SiO₂(101) with 4.9 single silanols per nm²"], "about": "Plane-wave PAW DFT on slabs in VASP 6.6.1, with no zero-point terms. A learned potential proposed the structures, r²SCAN+rVV10 converged them, and any other method is a single point on those. This sort of step missed our check against measurements. Against 4 measured apparent activation energies, of silanes with silica's OH and of water with Al–CH₃, with zero-point terms added, r²SCAN+rVV10 was off by 0.27 eV on average (31% of their mean size), and too low in 2. On the same structures the error was 0.26 eV (30%) in HSE06-D3(BJ), 0.28 eV (33%) in rev-vdW-DF2, 0.48 eV (56%) in RPBE. Of 5 differences over 0.3 eV between those cases, r²SCAN+rVV10 had the right sign in 3, and was off by 0.45 eV (55%) on average. One reference was measured in supercritical CO₂, and one is our slope through two measured rates. No barrier of a metal precursor, or on a nitride, was checked. As a rough test of energies, one molecule's ligand exchanges in r²SCAN+rVV10 released this share of a whole cycle's measured heat, which includes the film's condensation: 72% for Al₂O₃. These checks, and any counts of repeated searches, are from calculations in our DFT code, another code. On our DFT code's structures for 81 cases, VASP's barriers and energies differed from that code's by a mean 0.016 eV in r²SCAN+rVV10 (1.4% of their mean size), by 0.009 eV or less in HSE06-D3(BJ) and RPBE (under 1%), and by 0.031 eV in rev-vdW-DF2 (3%). In the 38 quickest of 64 cases that were repeated whole, r²SCAN+rVV10's values differed by a median 0.013 eV (1%). But three of those searches ended with another path or site, and had values up to fourfold, or 1.5 eV, apart. RPBE has no dispersion term, so can put a state that dispersion binds, as it does a large adsorbed molecule, far too high. The methods' agreement is therefore also counted without it. A value “on a cluster” is a hybrid's on the slab, corrected to the named method on a cluster that is cut from it, and so isn't independent of that hybrid's."}], "members": [{"member": "AlN(10-10), with one NH₂ on each top Al and one H on each top N", "r²SCAN+rVV10": -0.78, "HSE06-D3(BJ)": -0.69, "rev-vdW-DF2": -0.72, "RPBE": -1.02}, {"member": "α-cristobalite SiO₂(101) with 4.9 single silanols per nm²", "note": "Its own record lists a doubt.", "r²SCAN+rVV10": -1.24, "HSE06-D3(BJ)": -1.15, "rev-vdW-DF2": -1.2, "RPBE": -1.4}], "agreement": {"margin": 0.03, "all methods but RPBE": {"on_each_member's_sign": {"agree": 2, "disagree": 0}, "on_each_pair's_order": {"agree": 1, "disagree": 0}}, "all methods": {"on_each_member's_sign": {"agree": 2, "disagree": 0}, "on_each_pair's_order": {"agree": 1, "disagree": 0}}, "HSE06-D3(BJ) against r²SCAN+rVV10": {"on_each_member's_sign": {"agree": 2, "disagree": 0}, "on_each_pair's_order": {"agree": 1, "disagree": 0}, "mean_difference": 0.09, "mean_absolute_difference_as_percent_of_the_mean_size": 8.9, "mean_absolute_difference_in_changes_between_members_as_percent_of_their_mean_size": 0.0}, "rev-vdW-DF2 against r²SCAN+rVV10": {"on_each_member's_sign": {"agree": 2, "disagree": 0}, "on_each_pair's_order": {"agree": 1, "disagree": 0}, "mean_difference": 0.05, "mean_absolute_difference_as_percent_of_the_mean_size": 5.0, "mean_absolute_difference_in_changes_between_members_as_percent_of_their_mean_size": 4.3}, "RPBE against r²SCAN+rVV10": {"on_each_member's_sign": {"agree": 2, "disagree": 0}, "on_each_pair's_order": {"agree": 1, "disagree": 0}, "mean_difference": -0.2, "mean_absolute_difference_as_percent_of_the_mean_size": 19.8, "mean_absolute_difference_in_changes_between_members_as_percent_of_their_mean_size": 17.4}}}]}